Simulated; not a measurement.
{"formula": "Ca2LaBiO6", "space_group": "R-3", "property": "dielectric response", "method": {"name": "r²SCAN perturbation theory, at 0 K", "program": "dft", "known_error": "In our tests of r²SCAN on salts of Pb or Bi, without spin–orbit coupling, the static permittivity was typically 17% from the measured one and up to 68% (12 crystals), and no electronic permittivity under 10 was compared with a measurement."}, "notes": ["The indices and the reflectance, at normal incidence, hold well below the gap and above the vibrations, and the polarisability is by Clausius and Mossotti's relation. A single permittivity is a mean over directions, and the single index and the reflectance follow from the mean electronic permittivity. The principal indices are listed lowest first, and the birefringence is their spread.", "Tensors have x along a and y in the plane of a and b, and a Born tensor is that of the atom at its site's listed position, with a row for each direction of the field.", "The listed frequencies are harmonic, at Γ and transverse, with each degenerate set given once. Stability away from Γ wasn't calculated.", "The remaining notes are on the crystal's structure and ground state.", "The gap in r²SCAN is typically 20 to 30% too narrow, by our tests."], "structure": {"cell": {"a": 6.012, "c": 14.76}, "sites": [["Ca", "6c", 0, 0, 0.2837], ["La", "3a", 0, 0, 0], ["Bi", "3b", 0, 0, 0.5], ["O", "18f", 0.0223, 0.2892, 0.5874]], "relaxed_in": "r²SCAN", "starting_structure": "a calculated one from the Alexandria database"}, "values": {"static_permittivity": 15.8, "electronic_permittivity": 4.14, "ionic_permittivity": 11.7, "refractive_index": 2.03, "principal_refractive_indices": [2.03, 2.035, 2.035], "birefringence": 0.005, "reflectance_below_the_gap": 0.116, "electronic_polarisability_Å3_per_formula_unit": 18.8, "static_permittivity_tensor": [[15.1, 0, 0], [0, 15.1, 0], [0, 0, 17.2]], "electronic_permittivity_tensor": [[4.14, 0, 0], [0, 4.14, 0], [0, 0, 4.12]], "born_charges_e": [{"site": "Ca", "mean": 2.35, "tensor": [[2.44, 0.17, 0], [-0.17, 2.44, 0], [0, 0, 2.18]]}, {"site": "La", "mean": 4.4, "tensor": [[4.74, -0.63, 0], [0.63, 4.74, 0], [0, 0, 3.72]]}, {"site": "Bi", "mean": 4.82, "tensor": [[4.5, 0.45, 0], [-0.45, 4.5, 0], [0, 0, 5.45]]}, {"site": "O", "mean": -2.32, "tensor": [[-1.97, 0.15, 0.14], [0.2, -2.74, -0.78], [0.11, -0.8, -2.26]]}], "infrared_active_frequencies_cm-1": [126, 155, 190, 192, 225, 262, 313, 340, 494, 513], "permittivity_that_each_adds": [0.29, 2.58, 2.8, 1.19, 0.16, 0.4, 0.5, 2.61, 0.76, 0.37], "other_optical_frequencies_cm-1": [175, 187, 264, 326, 359, 377, 468, 621], "highest_polar_longitudinal_frequency_cm-1": 620}, "ground_state": {"method": "r²SCAN", "program": "dft", "energy_above_hull_meV_per_atom": 71, "magnetic_order": "none"}, "notes_on_the_results": {"notes": ["Of the 11.7 that the ions add to the mean permittivity, 2.80 comes from the vibration at 190 cm⁻¹ (kinetic energy 53% Ca and 44% O), 2.61 from that at 340 cm⁻¹ (75% O and 17% Ca) and 2.58 from that at 155 cm⁻¹ (47% La, 29% Bi and 17% O). The lowest vibration that adds 0.1 or more is at 126 cm⁻¹ (69% La and 16% Ca), and adds 0.29. The polar vibrations' mean frequency, weighted by what each adds and taken over inverse squares, is 205 cm⁻¹.", "The lowest optical vibration's kinetic energy is 69% La and 16% Ca, and the highest one's 100% O.", "The structure's symmetry forbids piezoelectricity.", "The remaining notes are on the crystal's structure and ground state.", "The crystal lies 71 meV per atom above another structure of this formula, one from our own calculations in space group P2_1."]}, "run_times": {"this_property": ["r²SCAN DFPT Γ-point phonons, permittivity and Born charges with their ground state (10 atoms, 4×4×4 k-mesh, further k-points of its own for the field's response): 12 s on 16 vCPUs (AMD EPYC)."]}}